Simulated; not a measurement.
{"formula": "Y10In3Sn3", "space_group": "P-62m", "property": "surface energy and work function", "of": {"face": "(1 0 -1 1)", "terminations": ["Y, with In at 0.79 Å, Y at 0.91 Å, YSn at 1.32 Å, Y at 1.72 Å, In at 1.84 Å, Y at 2.53 Å, Y at 2.63 Å and Sn at 3.33 Å beneath it as cut", "Y, with YSn at 0.84 Å beneath it as cut"]}, "method": {"name": "r²SCAN on a slab", "program": "dft", "known_error": "In our r²SCAN tests on four faces of Fe and Ni, work functions were 0.25 to 1.0 eV too low, and Fe's mean surface energy matched measurement; other magnets' are untested."}, "notes": ["The slab was started in the crystal's magnetic order, and no other was tried at the face.", "The surface stress is rough: in our test on one face of a metal, it went from 0.8 to 1.9 N/m with the mesh and the thickness.", "The cut isn't flat, but goes round some atoms.", "The slab's two sides differ, so its energy and stress are their means, and any pair of numbers is in the order of the terminations.", "The slab is bare and stoichiometric. A learned potential (PET-OMat) chose its cut and starting positions, from which r²SCAN relaxed it, with its middle held. A reconstruction may have been missed, and no other thickness was tried.", "The values leave out spin–orbit coupling."], "caution": "The crystal's structure or ground state is in some doubt; see the notes after the results.", "values": {"mean_surface_energy_J_per_m2": 1.17, "work_function_eV": [3.23, 3.26], "mean_tensile_surface_stress_averaged_over_directions_N_per_m": 0.7, "outer_atoms_move_out_from_slab_middle_A": [{"Y": -0.39}, {"Y": -0.42}]}, "structure": {"cell": {"a": 8.964, "c": 6.696}, "sites": [["Y", "3f", 0.2404, 0, 0], ["Y", "3g", 0.7603, 0, 0.5], ["Y", "4h", "1/3", "2/3", 0.2462], ["In", "3f", 0.6027, 0, 0], ["Sn", "3g", 0.397, 0, 0.5]], "relaxed_in": "r²SCAN", "starting_structure": "a calculated one from the Alexandria database", "slab": {"atoms": 48, "thickness_A": 15.2, "surface_cell": {"a": 8.96, "b": 11.19, "gamma": 66.4}}}, "ground_state": {"method": "r²SCAN", "program": "dft", "energy_above_hull_meV_per_atom": 0, "magnetic_order": "ferromagnetic"}, "notes_on_the_results": {"notes": ["The cut breaks 19.6 Y–Y (3.30 to 3.98 Å), 8.7 Y–In (3.11 to 3.63 Å) and 8.7 Y–Sn (3.10 to 3.63 Å) bonds per nm², for the two new faces together.", "Another cut of this face gives 1.17 J/m², as the mean of its two sides.", "Another cut of this face gives 1.19 J/m².", "The remaining notes are on the crystal's structure and ground state.", "DFT often gives a metal weak moments that the real one lacks, so this one's may not be real."]}, "run_times": {"this_property": ["The learned potential PET-OMat, first guess at the structure, which DFT may not use (16 atoms): 10 s on 4 vCPUs (AMD EPYC).", "The learned potential PET-OMat, screening and relaxations of candidate slabs, 3 runs (at most 96 atoms): from 86 s (1 face) to 4.9 min (12 faces) on 16 vCPUs (AMD EPYC), summing to 8.1 min.", "r²SCAN relaxation in a fixed cell, 5 runs (spin-polarised, cell with vacuum): from 4.5 min (32 atoms, 25 k-points, 5 steps) to 30 min (48 atoms, 20 k-points, 6 steps) on 16 vCPUs (Intel Xeon), summing to 68 min.", "r²SCAN relaxation in a fixed cell (96 atoms, 10 k-points, spin-polarised, cell with vacuum, 7 steps): 12 min on 32 vCPUs (AMD EPYC).", "r²SCAN single point, 9 runs (spin-polarised): from 1.9 min (16 atoms, 490 k-points) to 39 min (48 atoms, 35 k-points, cell with vacuum) on 16 vCPUs (Intel Xeon), summing to 1.9 h.", "r²SCAN single point (96 atoms, 21 k-points, spin-polarised, cell with vacuum): 11 min on 32 vCPUs (AMD EPYC).", "Together these used 63 vCPU-hours.", "These runs were for 6 cuts of its faces together."]}}